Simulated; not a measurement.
{"formula": "AgPdInF6", "space_group": "P4_2nm", "property": "orbital make-up of the electronic states", "method": {"name": "r²SCAN, with Löwdin's projections of the states", "program": "our DFT code", "known_error": "In our tests on 61 crystals, our DFT code and VASP agreed within 0.05 eV on a centre and 1 point on a share nine times in ten, but another choice of orbitals often changes a share by 10 to 60% of itself, and typically moves a centre by 0.1 eV, or by 0.3 for an early metal's d and 0.7 for a metal's p."}, "notes": ["Our DFT code projects the states on free atoms' orbitals, made orthogonal by Löwdin's method, and our own script averages over energy, so counts and shares are approximate.", "A shell's centre is the mean energy of the middle 80% of its filled states, over all its element's atoms, and its marks are the means around their 10% and 90% points. Its count includes its share of the bonds, so a formally empty shell has one too.", "What a shell has below the lowest energy that is counted, as in the 2s bands of N, O and F, is left out, so its count can be short.", "Energies are from the valence-band top, and states are counted down to −12 eV, or −17 for In 5s. A shell may have gaps between its marks, so its centre is a mean and needn't be a level. Weight in a distant band can pull a mark far out, and the centre too.", "The shares of the highest filled and the lowest empty state are means over any states that are degenerate with them. Those within 0.3 eV can differ, since a flatter band nearby can outweigh that state.", "The rest of the states lies in shells that aren't named, such as most elements' outer s, or in no orbital, as between the atoms. Most metals' empty p shells aren't projected on, so their neighbours' counts and shares take in part of that weight.", "These states are calculated without spin–orbit coupling, which would split In 5p.", "The remaining notes are on the crystal's structure and ground state.", "r²SCAN can choose the wrong magnetic order, or give one to a crystal that really has none."], "caution": "The crystal's structure or ground state is in some doubt; see the notes after the results.", "values": {"filled_shells": {"Ag 4d": {"electrons_per_atom": 9.9, "centre_eV": -0.8, "lower_mark_eV": -2.5, "upper_mark_eV": -0.1}, "Pd 4d": {"electrons_per_atom": 8.3, "centre_eV": -2.29, "lower_mark_eV": -5.5, "upper_mark_eV": -1.2}, "In 5s": {"electrons_per_atom": 0.4, "centre_eV": -6.97, "lower_mark_eV": -7.2, "upper_mark_eV": -4.1}, "In 5p": {"electrons_per_atom": 0.5, "centre_eV": -5.33, "lower_mark_eV": -6.2, "upper_mark_eV": -2.8}, "F 2p": {"electrons_per_atom": 5.6, "centre_eV": -4.41, "lower_mark_eV": -6.0, "upper_mark_eV": -2.8}}, "shares_within_0.3_eV_of_the_valence_band_top_percent": {"Ag 4d": 78, "F 2p": 16, "Pd 4d": 3, "the rest": 1}, "shares_within_0.3_eV_of_the_conduction_band_bottom_percent": {"Pd 4d": 75, "F 2p": 18, "Ag 4d": 1, "In 5s": 1, "In 5p": 1, "the rest": 4}, "shares_of_the_highest_filled_state_percent": {"Ag 4d": 75, "F 2p": 20, "Pd 4d": 4, "the rest": 1}, "shares_of_the_lowest_empty_state_percent": {"Pd 4d": 74, "F 2p": 15, "In 5s": 4, "Ag 4d": 1, "the rest": 5}}, "structure": {"cell": {"a": 5.144, "c": 10.277}, "sites": [["Ag", "2a", 0, 0, 0], ["Pd", "2a", 0, 0, 0.331], ["In", "2a", 0, 0, 0.6668], ["F", "4c", 0.1777, 0.1777, 0.5052], ["F", "4c", 0.2021, 0.2021, 0.8112], ["F", "4c", 0.2142, 0.2142, 0.1801]], "relaxed_in": "r²SCAN", "starting_structure": "a calculated one from the Alexandria database"}, "ground_state": {"method": "r²SCAN", "program": "our DFT code", "energy_above_hull_meV_per_atom": 41, "magnetic_order": "antiferromagnetic"}, "notes_on_the_results": {"notes": ["The remaining notes are on the crystal's structure and ground state.", "Without a U, the gap in r²SCAN of a compound with moments on an open d shell can be several times too narrow."]}, "run_times": {"this_property": ["Our DFT code, r²SCAN single point with density of states (36 atoms, 45 k-points, 396-point k-mesh for the density of states, spin-polarised): 6.8 min on 16 vCPUs (AMD EPYC)."]}}